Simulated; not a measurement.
{"material": "amorphous Ti₀.₇Al₀.₃O₁.₃₅N₀.₃₄ on GaN", "family": "amorphous insulators on GaN and silicon carbide", "design": {"channel": "GaN", "host": "Ti", "guest": "Al", "share": 0.3, "nitrogen": 0.2}, "what": "one cell of amorphous Ti₀.₇Al₀.₃O₁.₃₅N₀.₃₄", "formula": "Al12Ti29N14O55", "method": "Quenched from the melt with the learned potential PET-MAD, which also gave the vibrations, and relaxed with its cell in r²SCAN (our DFT code). The gap with vibrations is from one snapshot, so its difference from the gap at rest is noisy. A gap is at Γ. It passes over one filled level for every 20 anions, and up to as many empty ones that are spread over fewer than ten atoms. Our DFT code is version 0.2.0, and VASP is version 6.6.1, in our patched build r10. PET-MAD gives forces in two ways, as the gradient of its energy and by a quicker direct prediction, which needn't agree with it. This cell was quenched with the gradient, and the glasses in the method's own check against measurements with the direct forces. The optical permittivity is from r²SCAN in VASP.", "check_against_measurements": {"summary": "Barriers for holes were compared with 18 photoemission values from three groups, mostly of simple oxides on GaN. A change of insulator within one group's values was 0.63 eV off, against 1.03 eV for predicting no change, but among the metal oxides alone it was hardly better than predicting no change. Barriers for electrons failed the same check (1.6 eV off, no better than no change), and oxynitrides, the interface's own dipole and the other properties are unchecked.", "properties": {"barrier for holes": {"bar": "missed, with an error in a change of 0.63 eV, where 0.5 was allowed and predicting no change gives 1.03", "least_change_taken_as_resolved": "0.65 eV"}}, "failed": {"barrier for electrons": "an error in a change of 1.63 eV, against a bar of 0.50 and 1.60 for predicting no change"}}, "known_limit": "Against 12 measured cases on GaN and SiC, ten of this method's conduction edges were within about 0.8 eV, as often high as low. MgO's was about 3 eV too low, and that of an oxide of Al and Ti 1.5 eV too high. So a change in the barrier for electrons between insulators was no better than predicting none.", "caveats": ["By our own rule, a cell is partly crystallised if its cations' strongest Bragg peak is over half a perfect crystal's. Glassy ones have 0.15 to 0.4 of it, and some lie between.", "The hybrid's gaps of these glasses can miss those of real films by about 2 eV either way. Silica's is 9.9 eV against a measured 8.9 (Afanas'ev and Stesmans, 2000), and MgO's barriers on GaN are 2.3 eV for holes and 0.1 for electrons, against a measured 1.2 and 2.8 (Supardan and colleagues, 2019)."], "quench_ps": 14.4, "partly_crystallised": false, "density_g_cm3": 3.694, "optical_permittivity_zz": 5.631, "gap_ev": {"r2scan": 2.332, "hse06": 3.264, "dielectric_dependent_pbe0": 3.43, "dielectric_dependent_pbe0_with_vibrations": 3.24}, "cations": {"Al": {"anions_around": 5.0, "median_bond_angstrom": 1.851}, "Ti": {"anions_around": 5.552, "median_bond_angstrom": 1.962}}, "largest_force_left_ev_angstrom": 0.324, "structure_from_learned_potential": {"lattice_angstrom": [[10.866, 0.0, 0.0], [0.0, 10.866, 0.0], [0.0, 0.0, 10.866]], "sites_fractional": [["O", 0.9724, 0.8744, 0.5245], ["Al", 0.0332, 0.8079, 0.6978], ["O", 0.0673, 0.4314, 0.0023], ["N", 0.4458, 0.9261, 0.9265], ["Al", 0.1211, 0.534, 0.6167], ["O", 0.3694, 0.0996, 0.4651], ["Al", 0.4859, 0.2238, 0.4261], ["O", 0.3714, 0.7384, 0.8042], ["O", 0.5779, 0.396, 0.1001], ["Ti", 0.2124, 0.1888, 0.5038], ["O", 0.3314, 0.7741, 0.1632], ["Ti", 0.5719, 0.9968, 0.0259], ["O", 0.4369, 0.899, 0.6363], ["Ti", 0.3698, 0.2396, 0.7602], ["O", 0.2531, 0.2796, 0.8618], ["O", 0.173, 0.5376, 0.7753], ["O", 0.2428, 0.6041, 0.987], ["Ti", 0.4126, 0.5073, 0.5449], ["Al", 0.3875, 0.936, 0.4805], ["O", 0.7258, 0.7736, 0.4924], ["O", 0.821, 0.0561, 0.468], ["Al", 0.8228, 0.9818, 0.8527], ["Ti", 0.9915, 0.0298, 0.4617], ["O", 0.4672, 0.9637, 0.17], ["Ti", 0.7124, 0.4122, 0.2116], ["O", 0.5239, 0.1552, 0.0434], ["N", 0.7673, 0.3101, 0.6407], ["O", 0.2806, 0.5263, 0.2336], ["Al", 0.2138, 0.6491, 0.1528], ["Ti", 0.5811, 0.7883, 0.5779], ["O", 0.0133, 0.4582, 0.2546], ["O", 0.6573, 0.9835, 0.8616], ["Ti", 0.7779, 0.6373, 0.7696], ["N", 0.4832, 0.5823, 0.944], ["O", 0.2519, 0.5175, 0.5179], ["Ti", 0.6045, 0.4551, 0.9291], ["O", 0.0124, 0.9435, 0.1026], ["Ti", 0.8722, 0.3685, 0.8028], ["N", 0.075, 0.1201, 0.5856], ["Ti", 0.8709, 0.2304, 0.0234], ["O", 0.8658, 0.7694, 0.7056], ["Ti", 0.7731, 0.127, 0.3088], ["Ti", 0.1246, 0.7881, 0.4378], ["N", 0.0575, 0.6831, 0.5737], ["O", 0.5101, 0.3588, 0.5283], ["O", 0.1122, 0.9615, 0.3564], ["N", 0.5313, 0.636, 0.5093], ["Ti", 0.2979, 0.8997, 0.7951], ["Ti", 0.532, 0.0146, 0.7445], ["O", 0.8973, 0.2925, 0.4183], ["O", 0.7149, 0.4502, 0.3816], ["O", 0.6368, 0.1661, 0.4176], ["O", 0.0559, 0.7441, 0.8515], ["Ti", 0.6767, 0.6202, 0.4078], ["O", 0.8097, 0.5335, 0.1513], ["O", 0.1796, 0.8846, 0.6885], ["O", 0.1102, 0.6981, 0.294], ["O", 0.9977, 0.4233, 0.6099], ["O", 0.6474, 0.9679, 0.6204], ["O", 0.8216, 0.0751, 0.9971], ["N", 0.9907, 0.2458, 0.8594], ["O", 0.5088, 0.8686, 0.3947], ["Ti", 0.5423, 0.7413, 0.9076], ["Ti", 0.2762, 0.3647, 0.2578], ["O", 0.996, 0.9731, 0.8156], ["O", 0.4174, 0.4958, 0.7073], ["Ti", 0.1375, 0.2912, 0.9872], ["Ti", 0.0746, 0.5888, 0.9198], ["Ti", 0.9584, 0.6206, 0.236], ["N", 0.158, 0.2648, 0.3575], ["O", 0.0435, 0.2092, 0.1143], ["O", 0.9546, 0.1028, 0.2949], ["O", 0.9146, 0.5396, 0.8305], ["O", 0.8465, 0.7713, 0.1818], ["O", 0.2907, 0.2831, 0.6168], ["Al", 0.0859, 0.0455, 0.2059], ["Ti", 0.8521, 0.4133, 0.5286], ["Ti", 0.499, 0.8019, 0.234], ["Ti", 0.3371, 0.5822, 0.8444], ["O", 0.62, 0.7411, 0.7442], ["N", 0.7743, 0.3433, 0.9377], ["O", 0.2927, 0.309, 0.0925], ["O", 0.0533, 0.6612, 0.0826], ["N", 0.8044, 0.2681, 0.194], ["N", 0.4313, 0.2999, 0.2894], ["O", 0.674, 0.4856, 0.7683], ["O", 0.7394, 0.0033, 0.2058], ["N", 0.6102, 0.6607, 0.2538], ["Ti", 0.9972, 0.2956, 0.2847], ["Al", 0.8834, 0.7157, 0.5377], ["Al", 0.997, 0.1206, 0.7391], ["Ti", 0.321, 0.9285, 0.0756], ["N", 0.6056, 0.8139, 0.0688], ["O", 0.8786, 0.6397, 0.3842], ["O", 0.798, 0.5749, 0.5949], ["O", 0.2362, 0.0457, 0.1464], ["N", 0.5587, 0.1759, 0.6835], ["O", 0.8331, 0.0879, 0.7194], ["Al", 0.4582, 0.2784, 0.1217], ["Al", 0.8487, 0.9233, 0.1067], ["O", 0.2034, 0.9017, 0.9432], ["O", 0.3525, 0.0722, 0.7662], ["Al", 0.0333, 0.8758, 0.9503], ["Ti", 0.7171, 0.1203, 0.5923], ["Ti", 0.5995, 0.3501, 0.6817], ["Ti", 0.7178, 0.6899, 0.113], ["O", 0.8577, 0.8546, 0.955], ["O", 0.5099, 0.3359, 0.8459], ["O", 0.2798, 0.82, 0.4595], ["O", 0.706, 0.634, 0.9398]]}, "structure_after_r2scan": {"lattice_angstrom": [[11.015, -0.129, 0.08], [-0.129, 10.88, -0.297], [0.08, -0.297, 10.466]], "sites_fractional": [["O", 0.9603, 0.8736, 0.5126], ["Al", 0.0325, 0.8157, 0.7059], ["O", 0.0603, 0.4343, 0.0058], ["N", 0.4498, 0.9242, 0.9276], ["Al", 0.1175, 0.5348, 0.5911], ["O", 0.376, 0.0849, 0.449], ["Al", 0.4693, 0.221, 0.4235], ["O", 0.3644, 0.733, 0.7941], ["O", 0.5721, 0.4093, 0.1138], ["Ti", 0.2004, 0.1499, 0.483], ["O", 0.3334, 0.776, 0.151], ["Ti", 0.5834, 0.0148, 0.0663], ["O", 0.436, 0.895, 0.641], ["Ti", 0.3612, 0.2317, 0.7565], ["O", 0.2346, 0.2759, 0.857], ["O", 0.1653, 0.5296, 0.755], ["O", 0.2349, 0.5926, 0.9773], ["Ti", 0.4204, 0.4808, 0.5143], ["Al", 0.3987, 0.9306, 0.4794], ["O", 0.7252, 0.7596, 0.4941], ["O", 0.7947, 0.0569, 0.4615], ["Al", 0.828, 0.9628, 0.8688], ["Ti", 0.9689, 0.0289, 0.4568], ["O", 0.4683, 0.9602, 0.1917], ["Ti", 0.7452, 0.414, 0.1526], ["O", 0.5187, 0.1666, 0.0897], ["N", 0.7679, 0.2962, 0.6422], ["O", 0.2742, 0.5489, 0.231], ["Al", 0.2105, 0.6625, 0.1428], ["Ti", 0.5771, 0.7772, 0.5679], ["O", 0.0573, 0.4439, 0.279], ["O", 0.6645, 0.9908, 0.8917], ["Ti", 0.7715, 0.6354, 0.7678], ["N", 0.4693, 0.5865, 0.9395], ["O", 0.2442, 0.4905, 0.4841], ["Ti", 0.5813, 0.4633, 0.9378], ["O", 0.04, 0.944, 0.1104], ["Ti", 0.8506, 0.3731, 0.8089], ["N", 0.0566, 0.1185, 0.5834], ["Ti", 0.8996, 0.2341, 0.0137], ["O", 0.8626, 0.7716, 0.7129], ["Ti", 0.7627, 0.1482, 0.308], ["Ti", 0.1303, 0.8037, 0.4487], ["N", 0.0591, 0.6896, 0.5686], ["O", 0.5263, 0.3424, 0.5364], ["O", 0.128, 0.9923, 0.3765], ["N", 0.5299, 0.6151, 0.4931], ["Ti", 0.2973, 0.8952, 0.7872], ["Ti", 0.5332, 0.0046, 0.7691], ["O", 0.8835, 0.2658, 0.4127], ["O", 0.7303, 0.4469, 0.3585], ["O", 0.6144, 0.1788, 0.3662], ["O", 0.057, 0.733, 0.843], ["Ti", 0.6819, 0.6077, 0.3892], ["O", 0.8382, 0.5631, 0.1372], ["O", 0.1797, 0.889, 0.6715], ["O", 0.108, 0.7194, 0.2931], ["O", 0.9912, 0.4311, 0.5711], ["O", 0.6475, 0.9513, 0.6396], ["O", 0.8635, 0.0744, 0.0013], ["N", 0.966, 0.2545, 0.8437], ["O", 0.5227, 0.8555, 0.4045], ["Ti", 0.5331, 0.745, 0.9067], ["Ti", 0.2412, 0.4138, 0.3101], ["O", 0.9994, 0.9582, 0.8208], ["O", 0.3992, 0.4884, 0.6842], ["Ti", 0.1647, 0.3113, 0.0109], ["Ti", 0.0723, 0.5765, 0.9058], ["Ti", 0.9497, 0.6659, 0.2309], ["N", 0.1493, 0.2319, 0.344], ["O", 0.0564, 0.2095, 0.1083], ["O", 0.9395, 0.0709, 0.2741], ["O", 0.907, 0.5401, 0.8295], ["O", 0.859, 0.8026, 0.2122], ["O", 0.2939, 0.2503, 0.6032], ["Al", 0.1077, 0.0634, 0.2127], ["Ti", 0.8419, 0.4046, 0.5141], ["Ti", 0.4985, 0.7919, 0.2288], ["Ti", 0.3312, 0.5774, 0.8273], ["O", 0.6149, 0.7308, 0.7429], ["N", 0.7737, 0.3593, 0.9681], ["O", 0.2962, 0.3318, 0.1101], ["O", 0.0584, 0.691, 0.0696], ["N", 0.8288, 0.276, 0.1882], ["N", 0.4006, 0.3409, 0.3329], ["O", 0.6724, 0.4733, 0.7796], ["O", 0.7248, 0.0191, 0.1818], ["N", 0.6257, 0.6678, 0.2393], ["Ti", 0.0008, 0.2923, 0.2824], ["Al", 0.8829, 0.7145, 0.5381], ["Al", 0.993, 0.1096, 0.7459], ["Ti", 0.3306, 0.9334, 0.0725], ["N", 0.5971, 0.8169, 0.0716], ["O", 0.8803, 0.6319, 0.3838], ["O", 0.793, 0.5677, 0.5985], ["O", 0.254, 0.0615, 0.1407], ["N", 0.5639, 0.1618, 0.7018], ["O", 0.835, 0.0631, 0.7311], ["Al", 0.449, 0.3043, 0.1588], ["Al", 0.8784, 0.9583, 0.1351], ["O", 0.2109, 0.8859, 0.9423], ["O", 0.3526, 0.0684, 0.7811], ["Al", 0.0447, 0.8464, 0.9717], ["Ti", 0.7226, 0.1018, 0.6168], ["Ti", 0.6027, 0.3314, 0.6888], ["Ti", 0.7319, 0.723, 0.1008], ["O", 0.8561, 0.8463, 0.9839], ["O", 0.4901, 0.3401, 0.8491], ["O", 0.2887, 0.8189, 0.4418], ["O", 0.6951, 0.6376, 0.9426]]}, "run_times": ["r²SCAN and HSE06 on the channel's crystal in our DFT code (4 atoms): 11 s on 16 vCPUs (Intel Xeon).", "melt and quench of the insulator on the channel with PET-MAD, 10 runs (294 atoms): 1,050 to 2,943 s each on 16 vCPUs (AMD EPYC).", "r²SCAN relaxation of the stack in our DFT code, 10 runs (384 atoms): 366 to 888 s each on 16 vCPUs (AMD EPYC, Intel Xeon).", "melt, quench and vibrations of the glass with PET-MAD, on its energy's gradient, 6 runs (110 atoms): 2,274 to 2,552 s each on 4 vCPUs (Intel Xeon).", "r²SCAN relaxation of the glass in our DFT code, 6 runs (110 atoms): 135 to 462 s each on 16 vCPUs (AMD EPYC, Intel Xeon).", "levels of the glass in our DFT code, once with HSE06 and twice with dielectric-dependent PBE0, 6 runs (110 atoms): 293 to 779 s each on 16 vCPUs (AMD EPYC, Intel Xeon)."]}